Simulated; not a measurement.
{"formula": "Ho(IO3)3", "space_group": "P2_1/c", "property": "refractive index and optical absorption", "method": {"name": "r²SCAN by independent particles, moved to HSE06's gap, without excitons, local fields, phonons or spin–orbit coupling", "program": "our DFT code", "known_error": "We have no test with 4f electrons held in the core, and in our tests on 54 other crystals with direct gaps over 1.2 eV, it missed the refractive index measured below the gap by 3% on average."}, "notes": ["Local fields, which are strong in a molecule or a molecular ion, would lower the index most along its bonds, and can halve the birefringence. If p, d or f levels of I form a band edge, spin–orbit coupling mixes them, which can brighten a weak or forbidden transition, though not one that parity forbids, and can shrink the spread between polarisations. The 4f electrons of Ho are held in the core, so every transition from or to them is missing, and the real crystal can absorb light below these onsets.", "The remaining notes are on the crystal's structure and ground state.", "Ho is calculated as trivalent, with its 4f electrons held in the core, so their moment and levels are left out. Its PAW file is pslibrary's, regenerated with an added f projector that was set by agreement with VASP.", "The gap in r²SCAN is usually too narrow, but the 4f levels that are left out, above all Pr's and Tb's, can really lie inside a wide gap, and make the real one narrower still.", "The ground state's values with spin–orbit coupling are our DFT code's without it, plus the changes that VASP finds in r²SCAN, since our DFT code can't add it with our PAW files that hold 4f electrons in the core."], "caution": "Some of these results are doubtful; see the notes after them.", "structure": {"cell": {"a": 8.698, "b": 6.042, "c": 16.478, "beta": 114.65}, "sites": [["Ho", "4e", 0.1477, 0.2119, 0.1048], ["I", "4e", 0.0766, 0.1883, 0.358], ["I", "4e", 0.3544, 0.6497, 0.5206], ["I", "4e", 0.4183, 0.5981, 0.8012], ["O", "4e", 0.0572, 0.0546, 0.6849], ["O", "4e", 0.0913, 0.6047, 0.6687], ["O", "4e", 0.1232, 0.1324, 0.4733], ["O", "4e", 0.1255, 0.6309, 0.4871], ["O", "4e", 0.3423, 0.1746, 0.256], ["O", "4e", 0.3448, 0.5852, 0.8895], ["O", "4e", 0.3517, 0.0638, 0.9405], ["O", "4e", 0.3621, 0.0138, 0.6372], ["O", "4e", 0.3905, 0.026, 0.1171]], "relaxed_in": "r²SCAN", "starting_structure": "a calculated one from the Materials Project"}, "values": {"refractive_index_at_long_wavelengths": 2.0, "electronic_permittivity": 4.0, "refractive_index_at_589_nm": 2.05, "refractive_index_at_589_nm_by_polarisation": {"along b": 2.0, "at 8° from c": 2.04, "nearly perpendicular to the bc plane": 2.11}, "birefringence_at_long_wavelengths": 0.1, "birefringence_at_589_nm": 0.11, "abbe_number": 29, "onset_of_direct_absorption_at_1_per_μm_eV": 5.14, "onset_above_band_gap_eV": 0.09, "onset_of_direct_absorption_at_10_per_μm_eV": 5.27, "direct_absorption_at_589_nm_per_μm": 0, "efficiency_of_an_ideal_solar_cell_0.5_μm_thick_by_direct_absorption_percent": 0.0}, "ground_state": {"method": "r²SCAN", "program": "our DFT code", "energy_above_hull_meV_per_atom": 0, "magnetic_order_without_4f_moments": "none"}, "notes_on_the_results": {"notes": ["Every transition is moved up by 0.99 eV, which makes the least direct gap 5.11 eV, as in HSE06. The band gap in HSE06 is 5.05 eV, and without phonons nothing is absorbed between the two.", "The transition across r²SCAN's least direct gap, at Γ, is weak: its Kane energy 2|p|²/m is 0.96 eV, as a mean over polarisations. The first transition at that point whose mean Kane energy is 1 eV or more lies 0.19 eV higher.", "Some polarisation reaches 1 per μm at 5.11 eV, and at 5.24 eV all of them do, a spread of 0.12 eV. The first polarisation lies at 11° from c and the last along b, 90° apart.", "Up to 12 eV, the mean ε₂, smoothed by 0.1 eV, has a peak of 5.4 at 6.2 eV.", "Spin–orbit coupling, which is left out, narrows the least direct gap by an estimated 0.10 eV, and may move the onsets by as much.", "The onsets share the error of HSE06's gap. In our tests on crystals other than halides to which it gave 4 to 6 eV, HSE06 missed 14 measured band gaps by 0.4 eV on average, nearly always too narrow, and 28 edges of absorption by as much, either way."]}, "run_times": {"this_property": ["Our DFT code, HSE06 single point with band energies (52 atoms, 9 k-points, bands at 8 k-points): 8.0 min on 32 vCPUs (AMD EPYC).", "Our DFT code, r²SCAN single point with independent-particle optics (52 atoms, 24 k-points, 12-point k-mesh for the optics, 415 bands, k·p interpolation between the k-points): 95 s on 16 vCPUs (AMD EPYC).", "Our DFT code, r²SCAN single point with independent-particle optics (52 atoms, 24 k-points, 1 k-point for the optics, 112 empty bands): 51 s on 16 vCPUs (AMD EPYC).", "Together these used 4.9 vCPU-hours."]}}